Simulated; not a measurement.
{"material": "amorphous Al₃₉B₃₈Si₂₃ oxynitride with 47% N", "nominal_atomic_percent": {"Al": 16.9, "B": 16.47, "N": 26.63, "O": 30.03, "Si": 9.97}, "how_its_cells_were_made": "The learned potential PET-MAD-S 1.6 cooled 6 melts of about 98 atoms (starting temperature 3800 to 4200 K) at 100 to 120 K/ps, with its pressure corrected to DFT's, to 45% of their starting temperature, and then to 300 K in a few ps. VASP, in r²SCAN+rVV10 without spin, then relaxed each glass's atoms and volume at 0 K. Springs kept the hot anions from pairing. So fast a quench leaves more disorder than a real glass has, and the composition may really crystallise or unmix.", "caution": "Some of these results are doubtful; see the notes after them.", "cell": "Number 6 of 6. One cell's values scatter about the glass's.", "atoms_in_the_cell": {"Al": 17, "B": 17, "N": 26, "O": 30, "Si": 9}, "structure": {"method": "A learned potential's quench, last relaxed in r²SCAN+rVV10 by our DFT code.", "cubic_cell_side_angstrom": 10.371, "positions_angstrom": {"Al": [[5.31, 2.11, 4.3], [3.42, 4.61, 4.5], [6.7, 2.16, 1.48], [7.04, 7.19, 6.33], [2.82, 2.92, 6.62], [4.82, 10.14, 2.37], [3.55, 8.18, 10.22], [3.85, 7.38, 2.82], [0.71, 8.24, 6.97], [3.04, 9.86, 4.79], [8.56, 6.82, 9.05], [1.43, 1.96, 4.22], [10.36, 5.01, 0.5], [5.88, 5.16, 2.32], [8.49, 2.45, 4.1], [7.81, 2.49, 6.59], [1.12, 7.61, 1.52]], "B": [[5.55, 9.76, 5.67], [0.52, 9.3, 2.95], [7.79, 4.95, 0.76], [3.86, 10.35, 7.57], [0.63, 7.69, 9.43], [1.54, 5.35, 6.69], [10.21, 2.2, 6.28], [6.73, 7.92, 2.51], [6.72, 1.91, 9.06], [4.72, 5.47, 9.35], [9.9, 6.2, 5.31], [9.56, 2.01, 2.21], [6.95, 9.89, 3.9], [1.74, 9.99, 8.95], [5.94, 7.32, 8.77], [0.44, 0.21, 0.73], [5.3, 3.48, 8.06]], "N": [[10.36, 1.52, 1.15], [9.95, 3.57, 9.69], [9.08, 1.4, 5.56], [6.53, 2.59, 7.93], [3.94, 3.0, 8.09], [9.44, 3.14, 7.03], [1.86, 8.51, 9.16], [10.22, 2.74, 3.35], [4.76, 6.94, 9.36], [5.02, 4.31, 3.64], [4.39, 9.67, 0.61], [1.24, 2.1, 6.06], [0.61, 9.43, 1.53], [0.26, 6.79, 0.08], [6.43, 9.26, 2.72], [6.97, 3.07, 5.04], [0.88, 0.48, 9.68], [8.17, 1.86, 2.43], [8.62, 6.83, 5.35], [7.08, 7.57, 8.18], [0.86, 7.95, 3.36], [0.83, 6.51, 6.01], [6.58, 1.24, 10.2], [3.06, 6.38, 4.09], [10.02, 5.46, 4.03], [6.01, 0.34, 4.74]], "O": [[4.18, 1.95, 0.11], [8.9, 4.79, 1.49], [7.3, 5.21, 3.52], [6.63, 4.08, 1.11], [9.99, 9.36, 6.33], [1.05, 4.83, 7.83], [4.19, 10.12, 6.23], [2.09, 8.6, 5.66], [8.18, 9.53, 4.37], [2.56, 0.11, 7.92], [7.57, 6.0, 10.33], [0.22, 10.33, 3.88], [8.01, 7.38, 2.61], [3.93, 4.71, 10.2], [5.97, 8.52, 5.88], [5.55, 4.77, 8.5], [10.04, 7.85, 8.42], [2.0, 3.72, 3.9], [6.14, 5.71, 5.88], [1.96, 3.0, 10.06], [1.12, 4.83, 1.79], [8.89, 5.48, 8.04], [2.66, 4.75, 6.21], [4.88, 0.08, 8.45], [5.35, 1.55, 2.52], [2.76, 0.9, 3.87], [3.86, 9.03, 3.46], [2.9, 7.39, 1.31], [4.05, 2.8, 5.37], [5.61, 6.95, 2.28]], "Si": [[4.93, 0.55, 10.04], [0.55, 2.21, 10.08], [0.62, 4.29, 3.2], [6.3, 4.6, 4.76], [3.48, 3.18, 9.71], [9.45, 10.18, 5.09], [8.53, 6.29, 3.71], [1.77, 7.28, 4.63], [9.88, 4.26, 8.16]]}}, "density": {"method": "The volume that VASP's r²SCAN+rVV10 gave after the learned potential's quench.", "known_error": "It was 4% from the measured density (root mean square) in 45 oxide glasses and dense films.", "g_per_cm3": 2.59}, "thermal_conductivity": {"method": "Calculated by the harmonic theory of Allen and Feldman, in r²SCAN+rVV10 without spin, by our plane-wave PAW DFT code. That relaxed the cell's atoms again at its volume, to 0.003 eV/Å, and found its force constants by perturbation theory, at 500 eV and Γ. They were interpolated to 4×4×4 wavevectors, with the long-ranged forces of the Born charges. A mode's diffusivity sums its couplings to the others by the heat flux, and we gave that sum's delta function a Gaussian's standard deviation of 1.8 meV, which is four spacings of the lower half of the modes. The modes have Bose–Einstein statistics, and the structure is frozen at every temperature. Anharmonicity, the long free paths of sound waves, any electrons' heat and a film's interfaces are left out.", "known_error": "It usually reads low, and it failed its check on films. For about 55 bulk oxide glasses at room temperature, it gave a median 0.8 of the measured value, and 0.65 to 1.1 for eight in ten. About a quarter of those were measured as diffusivities, which we multiplied by our own heat capacities. For 19 oxide and nitride films the median was 0.8 too, but that range was 0.5 to 1.6, and it predicted the changes between one laboratory's films no better than assuming none. In–Zn and In–Ga–Zn oxides read 0.45 to 0.75, and no oxide of Hf or Zr could be checked. Other temperatures are nearly unchecked, and the cold values can be much lower still, as Si₃N₄'s was at 100 K.", "cautions": ["Some of these results are doubtful; see the notes after them."], "at_300_k_w_per_m_k": 1.07, "along_x_y_and_z_at_300_k_w_per_m_k": [1.08, 1.13, 1.02], "by_temperature_w_per_m_k": {"100 K": 0.457, "150 K": 0.686, "200 K": 0.856, "250 K": 0.981, "300 K": 1.07, "400 K": 1.2, "500 K": 1.27, "600 K": 1.32}, "notes_on_the_results": {"cautions": ["In this cell, some interpolated modes away from Γ are imaginary, and are left out."]}}, "dielectric_response": {"method": "Perturbation theory in r²SCAN+rVV10 by our DFT code, on a shifted 2×2×2 mesh, with the ions' part from the harmonic modes at Γ. One soft mode can dominate that part in a cell.", "known_error": "These weren't themselves checked against measurements. In 356 oxide cells both constants were a median 2% above those of a method in VASP, whose static constant erred by about 25% against measured oxides. That one was 1.6 to 1.8 times too high for five of nine films with much La or Zr, and only 0.4 to 0.6 of the four highest measured constants, those of Nb₂O₅, SrTa₂O₆, LaLuO₃ and a bismuth borate.", "electronic_dielectric_constant": 3.11, "static_dielectric_constant": 7.22, "mean_born_charges_e": {"Al": 2.8, "B": 2.01, "N": -2.11, "O": -1.83, "Si": 3.12}}, "notes_on_the_results": {"caution": ["In this cell, as last relaxed in r²SCAN+rVV10 by our DFT code, boron has only two neighbours within 2 Å at 2 of 17 sites. The learned potential's fast quench often leaves such atoms, which a real glass needn't have. In r²SCAN+rVV10, cells with them typically have a harmonic mode at 1,800 to 2,100 cm⁻¹, which cells without them lack."]}, "run_times": ["r²SCAN+rVV10 relaxation, perturbation theory with a field and Allen–Feldman sums in our DFT code (99 atoms): 321 s on 16 vCPUs (AMD EPYC)."]}